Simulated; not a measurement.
{"formula": "La2Sc", "space_group": "C2/m", "property": "magnetic moments under pressure", "method": {"name": "r²SCAN, from cells of slightly less and more volume with the shape and atoms relaxed, at 0 K", "program": "dft", "known_error": "In our tests of r²SCAN on three strongly magnetic metals, the net moment's fall with pressure was within 12% of the measured one in two of them, but three times too small in YFe₂, and in 29 crystals whose d ln m/d ln V was 1 or more, another meta-GGA found no magnetic order in half, and typically differed by a factor of two in the rest."}, "notes": ["The remaining notes are on the crystal's structure and ground state.", "r²SCAN can give a metal moments that are too large, or that the real one lacks, and can choose the wrong order."], "caution": "The crystal's structure or ground state is in some doubt; see the notes after the results.", "values": {"log_moment_slope_with_log_volume": 1.4, "hydrostatic_bulk_modulus_GPa": 28.7}, "structure": {"cell": {"a": 12.354, "b": 3.717, "c": 9.604, "beta": 112.92}, "sites": [["La", "4i", 0.0035, 0, 0.2189], ["La", "4i", 0.3355, 0, 0.4087], ["Sc", "4i", 0.3089, 0, 0.9138]], "relaxed_in": "r²SCAN", "starting_structure": "a calculated one from the Alexandria database"}, "ground_state": {"method": "r²SCAN", "program": "dft", "energy_above_hull_meV_per_atom": 51, "magnetic_order": "ferromagnetic", "kind_of_order_is_decided_in_this_method": false}, "notes_on_the_results": {"notes": ["With 2% less and more volume (steps of 0.02 in ln V), and the shape and atoms relaxed, in the same magnetic order, the pressure changes by +0.58 and −0.56 GPa, which is a bulk modulus of 28.7 GPa. Each 1% of volume changes a by 0.34%, b by 0.31% and c by 0.35%, and the angles too.", "The integral of the spin density's size, which is 0.59 μB per atom, changes by −2.95% when squeezed and by +2.64% when stretched, so d ln m/d ln V is 1.40. The net moment changes by −0.008 and +0.007 μB per formula unit.", "The remaining notes are on the crystal's structure and ground state.", "The magnetic order is undecided, since the lowest states are too close to rank with confidence."]}, "run_times": {"this_property": ["r²SCAN relaxation in a fixed cell, 7 runs (6 atoms, 432 k-points, spin-polarised): from 47 s (2 steps) to 3.3 min (3 steps) on 16 vCPUs (Intel Xeon), summing to 11 min."]}}